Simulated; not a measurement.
{"series": "Selective deposition: a molecule's loss from a layer of Si(nPr)(OMe)₃ [trimethoxy(propyl)silane] on each surface, by H₂ [hydrogen]", "what_changes": "the surface", "about": "These values are gathered from the members' own records, and the series may have further members that aren't given here. A pair of members is compared in the methods that have both. The methods disagree on it if two put it in opposite orders, each by more than any stated margin, and it's otherwise too close to tell if one is within that margin. Signs are counted likewise. A percentage is null where the mean size is within the margin. Agreement between methods doesn't show that they're right.", "quantities": [{"quantity": "the energy of the fastest reaction's top, from the reactants, in eV", "methods_and_checks": ["Each member is the first loss from one small, full layer, of a molecule from its better-held half (or of the nearest pairs, for a disulfide). A molecule's going back as it came is left out of the losses by heat. Which sorts were searched depends on what lies near those molecules, such as a proton of the face's, so a difference between members may be their packings' doing. A lower path, or another reaction altogether, may exist. Plane-wave PAW DFT on slabs in the DFT code. Learned potentials proposed the structures, r²SCAN+rVV10 converged them, and any other method is a single point on those. Energies have no zero-point terms. The fastest of the searched reactions is taken for each member, by transition-state theory at 250 °C and 10 Pa, so its sort can change along the series. No rate can exceed the gas's collisions with a site. A star marks what is bound to the surface, and an amorphous face is one small patch, whose sites may not be typical. A product can fall back until its by-product leaves, or until a further step uses it up, which is assumed to take a second. An H atom that splits off an arriving molecule on a metal is assumed not to return. This method's transition states missed our check against measurements: r²SCAN+rVV10 put 18 of 19, mostly of small molecules on silicon and metals, lower against the gas than experiments do, and was off by 0.38 eV on average (76% of their mean size, or 3.7 decades in a rate at 250 °C), and rev-vdW-DF2 by 0.30 eV (59%). A second check judged r²SCAN+rVV10's mean errors by pass marks that we fixed beforehand. Its measurements are mostly of small molecules, and its desorptions mostly of weakly bound ones, near 200 K. The 55 free-energy barriers to desorption from metals were 22% off, mostly too high, which passes, but is no better than guessing one value for all (rev-vdW-DF2 was 30% off, mostly too low, and misses). Without Au and Ag r²SCAN+rVV10's error is 32%, which would miss. The 31 on bare oxides and graphite were 18% off, which passes (rev-vdW-DF2 was 29% off, and misses). The 20 prefactors of desorption were 1.5 decades off, mostly too high, which only just passes, but is no better than guessing one value for all. The 16 free-energy barriers to a first reaction on metals were 26% off, mostly too low, which misses (rev-vdW-DF2 was 26% off, mostly too low, and misses). The 14 free-energy barriers to a layer's decomposition on metals were 51% off, mostly too high, which misses, and is no better than guessing one value for all (rev-vdW-DF2 was 50% off, and misses). The worst was four times too high, in a perfect layer that left its fragments no free site, and 3 more layers gave no value. The 10 chances that a precursor reacts at a collision were 4.2 decades off, too high in 8, which misses, and is no better than guessing one value for all (rev-vdW-DF2 was 4.0 decades off, too high in 8, and misses). About half of those references are our estimates from the dose that saturates a face, whereas the calculation is for its best site. The 12 chances that H₂ or CH₄ reacts at a collision with a metal were 1.6 decades off, too high in 12, which passes (rev-vdW-DF2 was 1.0 decades off, too high in 10, and passes). The 43 full layers' densities were 27% off, which misses. On metals the outcome was right for 42 of 43 molecules that react on heating, and 18 of 27 that leave whole, which misses. Another 5 of its slowest cases hadn't ended. No rate was checked for a precursor of Mo, Ru or Hf, on a native oxide, or for any precursor on a layer. These are calculated steps on ideal slabs, and no forecast of whether or where a film grows, even where the methods agree. A rule that we built on such steps called 22 of 50 published cases of selective deposition rightly (44%), where always saying “no selectivity” gets 25."], "members": [{"member": "TiN(111), with a full layer of O in the places of the next N, and H on one O in three", "note": "C₅H₁₃O₃Si* + H₂ → C₅H₁₄O₃Si + H*. Its cell is the wider one. Our oxidised TiN ends in a closed, ordered layer, in which each O is bonded to three Ti, with no terminal OH or open Ti. In r²SCAN+rVV10 at 250 °C, eight inhibitors reacted 3 to 26 decades more slowly on it than on our amorphous TiO₂, so a real, disordered oxide on TiN may be far more reactive.", "r²SCAN+rVV10": 2.39, "rev-vdW-DF2": 2.38, "optB88-vdW": 2.43}, {"member": "amorphous HfO₂ with 6.7 OH per nm²", "note": "C₅H₁₃O₃Si* + H₂ → C₅H₁₄O₃Si + H*. Its top is the highest structure on the lowest way through all that DFT's search calculated, and may be no true saddle. Its top has no imaginary vibration among the atoms that were moved, so it's very flat, or needs more of the face to move. In r²SCAN+rVV10 its products lie 1.19 eV above that top, which can matter more to its rate. The layer is crowded, in that its weakest molecule gains 0.5 eV less than a lone one in r²SCAN+rVV10. Any one molecule's loss can relieve that, so a fast loss may only thin the layer.", "r²SCAN+rVV10": 1.56, "rev-vdW-DF2": 1.57, "optB88-vdW": 1.64, "HSE06-D3(BJ)": 1.5, "ωB97M-V": 1.67}, {"member": "amorphous SiO₂ with 4.1 OH per nm²", "note": "C₅H₁₃O₂Si* + H₂ → C₅H₁₄O₂Si + H*. The layer is crowded, in that its weakest molecule gains 0.3 eV less than a lone one in r²SCAN+rVV10. Any one molecule's loss can relieve that, so a fast loss may only thin the layer.", "r²SCAN+rVV10": 2.55, "rev-vdW-DF2": 2.5, "optB88-vdW": 2.57, "HSE06-D3(BJ)": 2.55, "ωB97M-V": 2.64}, {"member": "amorphous Ta₂O₅ with 4.7 OH per nm²", "note": "C₅H₁₃O₃Si* + H₂ → C₅H₁₄O₃Si + H*. In r²SCAN+rVV10 its products lie 1.22 eV above that top, which can matter more to its rate. The layer is crowded, in that its weakest molecule gains 0.3 eV less than a lone one in r²SCAN+rVV10. Any one molecule's loss can relieve that, so a fast loss may only thin the layer.", "r²SCAN+rVV10": 1.8, "rev-vdW-DF2": 1.77, "optB88-vdW": 1.86, "HSE06-D3(BJ)": 1.77, "ωB97M-V": 1.94}, {"member": "amorphous TiO₂ with 4.1 OH per nm²", "note": "C₅H₁₃O₃Si* + H₂ → C₅H₁₄O₃Si + H*. In r²SCAN+rVV10 its products lie 1.00 eV above that top, which can matter more to its rate. The layer is crowded, in that its weakest molecule gains 0.6 eV less than a lone one in r²SCAN+rVV10. Any one molecule's loss can relieve that, so a fast loss may only thin the layer.", "r²SCAN+rVV10": 1.79, "rev-vdW-DF2": 1.78, "optB88-vdW": 1.81, "HSE06-D3(BJ)": 1.7, "ωB97M-V": 1.82}, {"member": "amorphous WO₃ with 4.1 OH per nm² (a model of tungsten's native oxide)", "note": "C₅H₁₃O₃Si* + H₂ → C₅H₁₄O₃Si + H*. In r²SCAN+rVV10 its products lie 0.24 eV above that top, which can matter more to its rate. D3's coefficients for W switch near these structures, by a step of about 0.13 eV for each such atom, so HSE06-D3(BJ)'s values are less sure. The layer is crowded, in that its weakest molecule gains 0.3 eV less than a lone one in r²SCAN+rVV10. Any one molecule's loss can relieve that, so a fast loss may only thin the layer.", "r²SCAN+rVV10": 2.03, "rev-vdW-DF2": 1.98, "optB88-vdW": 2.03, "HSE06-D3(BJ)": 2.0, "ωB97M-V": 2.2}, {"member": "bare Mo(110)", "note": "C₅H₁₃O₂Si* + H₂ → C₅H₁₄O₂Si + H*. Its top has no imaginary vibration among the atoms that were moved, so it's very flat, or needs more of the face to move. Its saddle is very loose, or another motion's. An estimate of a top's vibrations is raised by 0.07 eV at 500 K, which is the median excess of the calculated ones in like losses. Its cell is the wider one. The layer is crowded, in that its weakest molecule gains 1.0 eV less than a lone one in r²SCAN+rVV10. Any one molecule's loss can relieve that, so a fast loss may only thin the layer.", "r²SCAN+rVV10": 0.94, "rev-vdW-DF2": 0.93, "optB88-vdW": 0.92}, {"member": "bare Pt(111)", "note": "C₆H₁₅O₃Si* + H₂ → Si(nPr)(OMe)₃ + H*. Its saddle is very loose, or another motion's. In r²SCAN+rVV10 its products lie 0.36 eV above that top, which can matter more to its rate. Its cell is the wider one. The layer is crowded, in that its weakest molecule gains 0.3 eV less than a lone one in r²SCAN+rVV10. Any one molecule's loss can relieve that, so a fast loss may only thin the layer.", "r²SCAN+rVV10": 0.12, "rev-vdW-DF2": 0.21, "optB88-vdW": 0.25}, {"member": "bare TiN(100)", "note": "C₅H₁₃O₂Si* + H₂ → C₅H₁₄O₂Si + H*. Its saddle is that of one stage of the reaction, and wasn't joined to the reactants and the product, so a higher one may lie on the way. In r²SCAN+rVV10 its products lie 0.55 eV above that top, which can matter more to its rate. Its cell is the wider one.", "r²SCAN+rVV10": 1.68, "rev-vdW-DF2": 1.58, "optB88-vdW": 1.59}]}, {"quantity": "the fastest reaction's barrier from the bound molecule, in eV", "methods_and_checks": ["Each member is the first loss from one small, full layer, of a molecule from its better-held half (or of the nearest pairs, for a disulfide). A molecule's going back as it came is left out of the losses by heat. Which sorts were searched depends on what lies near those molecules, such as a proton of the face's, so a difference between members may be their packings' doing. A lower path, or another reaction altogether, may exist. Plane-wave PAW DFT on slabs in the DFT code. Learned potentials proposed the structures, r²SCAN+rVV10 converged them, and any other method is a single point on those. Energies have no zero-point terms. The fastest of the searched reactions is taken for each member, by transition-state theory at 250 °C and 10 Pa, so its sort can change along the series. No rate can exceed the gas's collisions with a site. A star marks what is bound to the surface, and an amorphous face is one small patch, whose sites may not be typical. A product can fall back until its by-product leaves, or until a further step uses it up, which is assumed to take a second. An H atom that splits off an arriving molecule on a metal is assumed not to return. This method's transition states missed our check against measurements: r²SCAN+rVV10 put 18 of 19, mostly of small molecules on silicon and metals, lower against the gas than experiments do, and was off by 0.38 eV on average (76% of their mean size, or 3.7 decades in a rate at 250 °C), and rev-vdW-DF2 by 0.30 eV (59%). A second check judged r²SCAN+rVV10's mean errors by pass marks that we fixed beforehand. Its measurements are mostly of small molecules, and its desorptions mostly of weakly bound ones, near 200 K. The 55 free-energy barriers to desorption from metals were 22% off, mostly too high, which passes, but is no better than guessing one value for all (rev-vdW-DF2 was 30% off, mostly too low, and misses). Without Au and Ag r²SCAN+rVV10's error is 32%, which would miss. The 31 on bare oxides and graphite were 18% off, which passes (rev-vdW-DF2 was 29% off, and misses). The 20 prefactors of desorption were 1.5 decades off, mostly too high, which only just passes, but is no better than guessing one value for all. The 16 free-energy barriers to a first reaction on metals were 26% off, mostly too low, which misses (rev-vdW-DF2 was 26% off, mostly too low, and misses). The 14 free-energy barriers to a layer's decomposition on metals were 51% off, mostly too high, which misses, and is no better than guessing one value for all (rev-vdW-DF2 was 50% off, and misses). The worst was four times too high, in a perfect layer that left its fragments no free site, and 3 more layers gave no value. The 10 chances that a precursor reacts at a collision were 4.2 decades off, too high in 8, which misses, and is no better than guessing one value for all (rev-vdW-DF2 was 4.0 decades off, too high in 8, and misses). About half of those references are our estimates from the dose that saturates a face, whereas the calculation is for its best site. The 12 chances that H₂ or CH₄ reacts at a collision with a metal were 1.6 decades off, too high in 12, which passes (rev-vdW-DF2 was 1.0 decades off, too high in 10, and passes). The 43 full layers' densities were 27% off, which misses. On metals the outcome was right for 42 of 43 molecules that react on heating, and 18 of 27 that leave whole, which misses. Another 5 of its slowest cases hadn't ended. No rate was checked for a precursor of Mo, Ru or Hf, on a native oxide, or for any precursor on a layer. These are calculated steps on ideal slabs, and no forecast of whether or where a film grows, even where the methods agree. A rule that we built on such steps called 22 of 50 published cases of selective deposition rightly (44%), where always saying “no selectivity” gets 25."], "members": [{"member": "TiN(111), with a full layer of O in the places of the next N, and H on one O in three", "note": "C₅H₁₃O₃Si* + H₂ → C₅H₁₄O₃Si + H*. Its cell is the wider one. Our oxidised TiN ends in a closed, ordered layer, in which each O is bonded to three Ti, with no terminal OH or open Ti. In r²SCAN+rVV10 at 250 °C, eight inhibitors reacted 3 to 26 decades more slowly on it than on our amorphous TiO₂, so a real, disordered oxide on TiN may be far more reactive.", "r²SCAN+rVV10": 2.51, "rev-vdW-DF2": 2.49, "optB88-vdW": 2.58}, {"member": "amorphous HfO₂ with 6.7 OH per nm²", "note": "C₅H₁₃O₃Si* + H₂ → C₅H₁₄O₃Si + H*. Its top is the highest structure on the lowest way through all that DFT's search calculated, and may be no true saddle. Its top has no imaginary vibration among the atoms that were moved, so it's very flat, or needs more of the face to move. In r²SCAN+rVV10 its products lie 1.19 eV above that top, which can matter more to its rate. The layer is crowded, in that its weakest molecule gains 0.5 eV less than a lone one in r²SCAN+rVV10. Any one molecule's loss can relieve that, so a fast loss may only thin the layer.", "r²SCAN+rVV10": 1.61, "rev-vdW-DF2": 1.62, "optB88-vdW": 1.71, "HSE06-D3(BJ)": 1.56, "ωB97M-V": 1.73}, {"member": "amorphous Ta₂O₅ with 4.7 OH per nm²", "note": "C₅H₁₃O₃Si* + H₂ → C₅H₁₄O₃Si + H*. In r²SCAN+rVV10 its products lie 1.22 eV above that top, which can matter more to its rate. The layer is crowded, in that its weakest molecule gains 0.3 eV less than a lone one in r²SCAN+rVV10. Any one molecule's loss can relieve that, so a fast loss may only thin the layer.", "r²SCAN+rVV10": 1.85, "rev-vdW-DF2": 1.84, "optB88-vdW": 1.96, "HSE06-D3(BJ)": 1.87, "ωB97M-V": 2.02}, {"member": "amorphous TiO₂ with 4.1 OH per nm²", "note": "C₅H₁₃O₃Si* + H₂ → C₅H₁₄O₃Si + H*. In r²SCAN+rVV10 its products lie 1.00 eV above that top, which can matter more to its rate. The layer is crowded, in that its weakest molecule gains 0.6 eV less than a lone one in r²SCAN+rVV10. Any one molecule's loss can relieve that, so a fast loss may only thin the layer.", "r²SCAN+rVV10": 1.9, "rev-vdW-DF2": 1.85, "optB88-vdW": 1.92, "HSE06-D3(BJ)": 1.81, "ωB97M-V": 1.96}, {"member": "amorphous WO₃ with 4.1 OH per nm² (a model of tungsten's native oxide)", "note": "C₅H₁₃O₃Si* + H₂ → C₅H₁₄O₃Si + H*. In r²SCAN+rVV10 its products lie 0.24 eV above that top, which can matter more to its rate. D3's coefficients for W switch near these structures, by a step of about 0.13 eV for each such atom, so HSE06-D3(BJ)'s values are less sure. The layer is crowded, in that its weakest molecule gains 0.3 eV less than a lone one in r²SCAN+rVV10. Any one molecule's loss can relieve that, so a fast loss may only thin the layer.", "r²SCAN+rVV10": 2.09, "rev-vdW-DF2": 2.04, "optB88-vdW": 2.11, "HSE06-D3(BJ)": 2.07, "ωB97M-V": 2.27}, {"member": "bare Mo(110)", "note": "C₅H₁₃O₂Si* + H₂ → C₅H₁₄O₂Si + H*. Its top has no imaginary vibration among the atoms that were moved, so it's very flat, or needs more of the face to move. Its saddle is very loose, or another motion's. An estimate of a top's vibrations is raised by 0.07 eV at 500 K, which is the median excess of the calculated ones in like losses. Its cell is the wider one. The layer is crowded, in that its weakest molecule gains 1.0 eV less than a lone one in r²SCAN+rVV10. Any one molecule's loss can relieve that, so a fast loss may only thin the layer.", "r²SCAN+rVV10": 0.99, "rev-vdW-DF2": 0.98, "optB88-vdW": 0.99}, {"member": "bare Pt(111)", "note": "C₆H₁₅O₃Si* + H₂ → Si(nPr)(OMe)₃ + H*. Its saddle is very loose, or another motion's. In r²SCAN+rVV10 its products lie 0.36 eV above that top, which can matter more to its rate. Its cell is the wider one. The layer is crowded, in that its weakest molecule gains 0.3 eV less than a lone one in r²SCAN+rVV10. Any one molecule's loss can relieve that, so a fast loss may only thin the layer.", "r²SCAN+rVV10": 0.21, "rev-vdW-DF2": 0.25, "optB88-vdW": 0.33}], "agreement": {"margin": 0.03, "all methods": {"on_each_member's_sign": {"agree": 7, "disagree": 0}, "on_each_pair's_order": {"agree": 20, "disagree": 1}}, "rev-vdW-DF2 against r²SCAN+rVV10": {"on_each_member's_sign": {"agree": 7, "disagree": 0}, "on_each_pair's_order": {"agree": 20, "disagree": 0, "too_close_to_tell": 1}, "mean_difference": -0.0129, "mean_absolute_difference_as_percent_of_the_mean_size": 1.7, "mean_absolute_difference_in_changes_between_members_as_percent_of_their_mean_size": 4.3}, "optB88-vdW against r²SCAN+rVV10": {"on_each_member's_sign": {"agree": 7, "disagree": 0}, "on_each_pair's_order": {"agree": 20, "disagree": 1}, "mean_difference": 0.0629, "mean_absolute_difference_as_percent_of_the_mean_size": 3.9, "mean_absolute_difference_in_changes_between_members_as_percent_of_their_mean_size": 6.6}, "HSE06-D3(BJ) against r²SCAN+rVV10": {"on_each_member's_sign": {"agree": 4, "disagree": 0}, "on_each_pair's_order": {"agree": 5, "disagree": 1}, "mean_difference": -0.035, "mean_absolute_difference_as_percent_of_the_mean_size": 2.4, "mean_absolute_difference_in_changes_between_members_as_percent_of_their_mean_size": 24.2}, "ωB97M-V against r²SCAN+rVV10": {"on_each_member's_sign": {"agree": 4, "disagree": 0}, "on_each_pair's_order": {"agree": 5, "disagree": 1}, "mean_difference": 0.133, "mean_absolute_difference_as_percent_of_the_mean_size": 7.1, "mean_absolute_difference_in_changes_between_members_as_percent_of_their_mean_size": 27.5}}}, {"quantity": "the fastest reaction's effective free-energy barrier G at 250 °C and 10 Pa, in eV, such that its rate for a site is (kT/h) exp(−G/kT)", "methods_and_checks": ["Each member is the first loss from one small, full layer, of a molecule from its better-held half (or of the nearest pairs, for a disulfide). A molecule's going back as it came is left out of the losses by heat. Which sorts were searched depends on what lies near those molecules, such as a proton of the face's, so a difference between members may be their packings' doing. A lower path, or another reaction altogether, may exist. Plane-wave PAW DFT on slabs in the DFT code. Learned potentials proposed the structures, r²SCAN+rVV10 converged them, and any other method is a single point on those. Energies have no zero-point terms. The fastest of the searched reactions is taken for each member, by transition-state theory at 250 °C and 10 Pa, so its sort can change along the series. No rate can exceed the gas's collisions with a site. A star marks what is bound to the surface, and an amorphous face is one small patch, whose sites may not be typical. A product can fall back until its by-product leaves, or until a further step uses it up, which is assumed to take a second. An H atom that splits off an arriving molecule on a metal is assumed not to return. This method's transition states missed our check against measurements: r²SCAN+rVV10 put 18 of 19, mostly of small molecules on silicon and metals, lower against the gas than experiments do, and was off by 0.38 eV on average (76% of their mean size, or 3.7 decades in a rate at 250 °C), and rev-vdW-DF2 by 0.30 eV (59%). A second check judged r²SCAN+rVV10's mean errors by pass marks that we fixed beforehand. Its measurements are mostly of small molecules, and its desorptions mostly of weakly bound ones, near 200 K. The 55 free-energy barriers to desorption from metals were 22% off, mostly too high, which passes, but is no better than guessing one value for all (rev-vdW-DF2 was 30% off, mostly too low, and misses). Without Au and Ag r²SCAN+rVV10's error is 32%, which would miss. The 31 on bare oxides and graphite were 18% off, which passes (rev-vdW-DF2 was 29% off, and misses). The 20 prefactors of desorption were 1.5 decades off, mostly too high, which only just passes, but is no better than guessing one value for all. The 16 free-energy barriers to a first reaction on metals were 26% off, mostly too low, which misses (rev-vdW-DF2 was 26% off, mostly too low, and misses). The 14 free-energy barriers to a layer's decomposition on metals were 51% off, mostly too high, which misses, and is no better than guessing one value for all (rev-vdW-DF2 was 50% off, and misses). The worst was four times too high, in a perfect layer that left its fragments no free site, and 3 more layers gave no value. The 10 chances that a precursor reacts at a collision were 4.2 decades off, too high in 8, which misses, and is no better than guessing one value for all (rev-vdW-DF2 was 4.0 decades off, too high in 8, and misses). About half of those references are our estimates from the dose that saturates a face, whereas the calculation is for its best site. The 12 chances that H₂ or CH₄ reacts at a collision with a metal were 1.6 decades off, too high in 12, which passes (rev-vdW-DF2 was 1.0 decades off, too high in 10, and passes). The 43 full layers' densities were 27% off, which misses. On metals the outcome was right for 42 of 43 molecules that react on heating, and 18 of 27 that leave whole, which misses. Another 5 of its slowest cases hadn't ended. No rate was checked for a precursor of Mo, Ru or Hf, on a native oxide, or for any precursor on a layer. These are calculated steps on ideal slabs, and no forecast of whether or where a film grows, even where the methods agree. A rule that we built on such steps called 22 of 50 published cases of selective deposition rightly (44%), where always saying “no selectivity” gets 25."], "members": [{"member": "TiN(111), with a full layer of O in the places of the next N, and H on one O in three", "note": "C₅H₁₃O₃Si* + H₂ → C₅H₁₄O₃Si + H*. In r²SCAN+rVV10 that rate is 10^-21.2 s⁻¹. Its cell is the wider one. Our oxidised TiN ends in a closed, ordered layer, in which each O is bonded to three Ti, with no terminal OH or open Ti. In r²SCAN+rVV10 at 250 °C, eight inhibitors reacted 3 to 26 decades more slowly on it than on our amorphous TiO₂, so a real, disordered oxide on TiN may be far more reactive.", "r²SCAN+rVV10": 3.55, "rev-vdW-DF2": 3.54, "optB88-vdW": 3.59}, {"member": "amorphous HfO₂ with 6.7 OH per nm²", "note": "C₅H₁₃O₃Si* + H₂ → C₅H₁₄O₃Si + H*. Its top is the highest structure on the lowest way through all that DFT's search calculated, and may be no true saddle. Its top has no imaginary vibration among the atoms that were moved, so it's very flat, or needs more of the face to move. In r²SCAN+rVV10 its products lie 1.19 eV above that top, which can matter more to its rate. In r²SCAN+rVV10 that rate is 10^-15.3 s⁻¹. The layer is crowded, in that its weakest molecule gains 0.5 eV less than a lone one in r²SCAN+rVV10. Any one molecule's loss can relieve that, so a fast loss may only thin the layer.", "r²SCAN+rVV10": 2.94, "rev-vdW-DF2": 2.74, "optB88-vdW": 3.09, "HSE06-D3(BJ)": 2.78, "ωB97M-V": 2.96}, {"member": "amorphous SiO₂ with 4.1 OH per nm²", "note": "C₅H₁₃O₂Si* + H₂ → C₅H₁₄O₂Si + H*. In r²SCAN+rVV10 that rate is 10^-23.1 s⁻¹. The layer is crowded, in that its weakest molecule gains 0.3 eV less than a lone one in r²SCAN+rVV10. Any one molecule's loss can relieve that, so a fast loss may only thin the layer.", "r²SCAN+rVV10": 3.75, "rev-vdW-DF2": 3.7, "optB88-vdW": 3.77, "HSE06-D3(BJ)": 3.75, "ωB97M-V": 3.83}, {"member": "amorphous Ta₂O₅ with 4.7 OH per nm²", "note": "C₅H₁₃O₃Si* + H₂ → C₅H₁₄O₃Si + H*. In r²SCAN+rVV10 its products lie 1.22 eV above that top, which can matter more to its rate. In r²SCAN+rVV10 that rate is 10^-18.6 s⁻¹. The layer is crowded, in that its weakest molecule gains 0.3 eV less than a lone one in r²SCAN+rVV10. Any one molecule's loss can relieve that, so a fast loss may only thin the layer.", "r²SCAN+rVV10": 3.28, "rev-vdW-DF2": 3.12, "optB88-vdW": 3.55, "HSE06-D3(BJ)": 3.38, "ωB97M-V": 3.28}, {"member": "amorphous TiO₂ with 4.1 OH per nm²", "note": "C₅H₁₃O₃Si* + H₂ → C₅H₁₄O₃Si + H*. In r²SCAN+rVV10 its products lie 1.00 eV above that top, which can matter more to its rate. In r²SCAN+rVV10 that rate is 10^-16.6 s⁻¹. The layer is crowded, in that its weakest molecule gains 0.6 eV less than a lone one in r²SCAN+rVV10. Any one molecule's loss can relieve that, so a fast loss may only thin the layer.", "r²SCAN+rVV10": 3.08, "rev-vdW-DF2": 3.02, "optB88-vdW": 3.17, "HSE06-D3(BJ)": 2.95, "ωB97M-V": 3.06}, {"member": "amorphous WO₃ with 4.1 OH per nm² (a model of tungsten's native oxide)", "note": "C₅H₁₃O₃Si* + H₂ → C₅H₁₄O₃Si + H*. In r²SCAN+rVV10 its products lie 0.24 eV above that top, which can matter more to its rate. In r²SCAN+rVV10 that rate is 10^-17.6 s⁻¹. D3's coefficients for W switch near these structures, by a step of about 0.13 eV for each such atom, so HSE06-D3(BJ)'s values are less sure. The layer is crowded, in that its weakest molecule gains 0.3 eV less than a lone one in r²SCAN+rVV10. Any one molecule's loss can relieve that, so a fast loss may only thin the layer.", "r²SCAN+rVV10": 3.18, "rev-vdW-DF2": 3.13, "optB88-vdW": 3.18, "HSE06-D3(BJ)": 3.15, "ωB97M-V": 3.35}, {"member": "bare Mo(110)", "note": "C₅H₁₃O₂Si* + H₂ → C₅H₁₄O₂Si + H*. Its top has no imaginary vibration among the atoms that were moved, so it's very flat, or needs more of the face to move. Its saddle is very loose, or another motion's. An estimate of a top's vibrations is raised by 0.07 eV at 500 K, which is the median excess of the calculated ones in like losses. In r²SCAN+rVV10 that rate is 10^-7.3 s⁻¹. Its cell is the wider one. The layer is crowded, in that its weakest molecule gains 1.0 eV less than a lone one in r²SCAN+rVV10. Any one molecule's loss can relieve that, so a fast loss may only thin the layer.", "r²SCAN+rVV10": 2.11, "rev-vdW-DF2": 2.09, "optB88-vdW": 2.08}, {"member": "bare Pt(111)", "note": "C₆H₁₅O₃Si* + H₂ → Si(nPr)(OMe)₃ + H*. Its saddle is very loose, or another motion's. In r²SCAN+rVV10 its products lie 0.36 eV above that top, which can matter more to its rate. In r²SCAN+rVV10 that rate is 10^1.7 s⁻¹. Its cell is the wider one. The layer is crowded, in that its weakest molecule gains 0.3 eV less than a lone one in r²SCAN+rVV10. Any one molecule's loss can relieve that, so a fast loss may only thin the layer.", "r²SCAN+rVV10": 1.17, "rev-vdW-DF2": 1.26, "optB88-vdW": 1.31}, {"member": "bare TiN(100)", "note": "C₅H₁₃O₂Si* + H₂ → C₅H₁₄O₂Si + H*. Its saddle is that of one stage of the reaction, and wasn't joined to the reactants and the product, so a higher one may lie on the way. In r²SCAN+rVV10 its products lie 0.55 eV above that top, which can matter more to its rate. In r²SCAN+rVV10 that rate is 10^-11.9 s⁻¹. Its cell is the wider one.", "r²SCAN+rVV10": 2.59, "rev-vdW-DF2": 2.48, "optB88-vdW": 2.53}]}]}